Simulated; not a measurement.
{"formula": "TbSF", "space_group": "P4/nmm", "property": "point defect", "of": {"defect": "V on Tb's site"}, "method": {"name": "HSE06 supercell at one k-point, with the atoms held where r²SCAN left them after a search in PBEsol, and corrected for its size", "program": "VASP 6.6.1, with our DFT code for the band gap and the permittivities, our DFT code for the step to the valence-band top, and pydefect 0.10.1 for the correction", "known_error": "Twelve levels of V to Ni in five semiconductors, none an oxide or halide, lay 0.2 eV too near the valence band on average and up to 0.75. Any check of this hybrid's levels against measurement, here or in the notes, used r²SCAN's step from the supercell's highest filled level to the valence-band top. None was repeated with the hybrid's own step, which is used here. That step is calculated in our DFT code, and is taken to be the same in VASP."}, "notes": ["Charges from +2 to −2 were calculated, in a supercell of 48 atoms whose images lie 10.2 Å apart. There, at one mean-value k-point, away from Γ, VASP relaxed 27 defect structures with PBEsol, and then, with r²SCAN, the best at each charge that the defect held. A relaxation stops, often at its first step in the second functional, once it is predicted to gain under 4 meV more in the first or 8 meV in the second, and that gain is counted. One that runs out of steps may have up to 50 meV left. The size correction (after Kumagai and Oba) uses a static permittivity of 13.9 to 15.7 by axis.", "Where V has a partly filled d or f shell, its levels are less sure, since its structures and spins come from semilocal functionals, and a hybrid too can misplace such a shell.", "Only the nearest neighbours are listed, so longer bonds may be left out.", "The remaining notes are on the crystal's structure and ground state.", "Tb is calculated as trivalent, with its 4f electrons held in the core, so their moment and levels are left out. Its PAW file is pslibrary's, regenerated with an added f projector that was set by agreement with VASP.", "Tb's filled 4f level can really lie above the anions' bands, and narrow the gap greatly.", "The gap in r²SCAN is typically 20 to 30% too narrow, by our tests."], "caution": "Some of these results are doubtful; see the notes after them.", "structure": {"origin_choice": 2, "cell": {"a": 3.791, "c": 6.813}, "sites": [["Tb", "2c", 0.25, 0.25, 0.2265], ["S", "2c", 0.25, 0.25, 0.6459], ["F", "2a", 0.75, 0.25, 0]], "relaxed_in": "r²SCAN", "starting_structure": "a measured one from the Crystallography Open Database"}, "values": {"host_band_gap_eV": 2.17, "stable_charges": [1, 0, -1], "transition_levels": [{"charges": "+1/0", "above_valence_band_eV": 0.1, "below_conduction_band_eV": 2.07}, {"charges": "0/-1", "above_valence_band_eV": 1.25, "below_conduction_band_eV": 0.93}]}, "ground_state": {"method": "r²SCAN", "program": "our DFT code", "energy_above_hull_meV_per_atom": 0, "magnetic_order_without_4f_moments": "none"}, "notes_on_the_results": {"notes": ["VASP then ran HSE06 on five of the defect's structures and on the perfect cell, with the atoms held. Those are the states that were stable in r²SCAN or might become so, with any other spin that lay lowest in PBEsol but that neither of the two could hold, and the hybrid hasn't tested any other charge. The valence-band top is the perfect cell's highest level, moved by HSE06's own step from its k-point to the true top, and the gap of 2.2 eV is HSE06's by our DFT code. The 4f electrons of Tb are held in the core, so any band edge, level or trapping that they would bring is left out. The step from the perfect cell's highest filled level to the valence-band top is 0.28 eV, by two HSE06 runs in our DFT code on r²SCAN's structures: the perfect supercell at its one k-point, and the crystal's own cell on a k-mesh. Having only one k-point shifts that level, usually downwards through the exact exchange, and counting the step from it cancels that error.", "As the Fermi level rises through the gap, the defect's charge goes from +1 to 0, then −1. (+1/0) lies 0.10 eV above the valence-band top and 2.07 eV below the conduction-band bottom. (0/−1) lies 1.25 eV above the valence-band top and 0.93 eV below the conduction-band bottom.", "Counting from the valence-band top, the study from r²SCAN's energies, in the same gap, has (+2/+1) at 0.11 eV; (+1/0) at 0.54 eV; (0/−1) at 1.42 eV. That study's figures are by VASP.", "At a charge of +1, with one unpaired electron and 81% of the atoms' spin on one V, it has 5 S at 2.23 to 2.47 Å, where Tb had 4 F at 2.44 Å and 5 S at 2.82 to 2.86 Å (of which 4 F are now 3.28 Å away), and lies 0.9 Å off the site. At a charge of 0, with two unpaired electrons and 92% of the atoms' spin on one V, it has 5 S at 2.33 to 2.52 Å, where Tb had 4 F at 2.44 Å and 5 S at 2.82 to 2.86 Å (of which 4 F are now 3.10 Å away), and lies 0.7 Å off the site. At a charge of −1, with three unpaired electrons and 95% of the atoms' spin on one V, it has 5 S at 2.40 to 2.64 Å, where Tb had 4 F at 2.44 Å and 5 S at 2.82 to 2.86 Å (of which 4 F are now 3.05 Å away), and lies 0.6 Å off the site.", "In HSE06 some of the charge is in a band at a charge of −2, so that state is left out.", "The level (+1/0) lies so near the valence-band top that the charge +1 may not be stable."]}, "run_times": {"this_property": ["Our DFT code, r²SCAN single point (6 atoms, 100 k-points): 4 s on 4 vCPUs (AMD EPYC).", "Our DFT code, HSE06 single point (6 atoms, 108 k-points): 9 s on 16 vCPUs (AMD EPYC).", "Our DFT code, r²SCAN single point with band energies (6 atoms, 216 k-points, bands at 4 k-points): 4 s on 4 vCPUs (AMD EPYC).", "Our DFT code, r²SCAN DFPT Γ-point phonons, permittivity and Born charges with their ground state (6 atoms, 150 k-points, 600-point k-mesh for the field's response in a reduced basis, 1,568-point k-mesh for the sum of the electric susceptibility): 98 s on 4 vCPUs (AMD EPYC).", "pydefect, finite-size charge corrections, 29 runs: 2 to 3 s each on 4 vCPUs, summing to 76 s.", "Our DFT code, HSE06 single point of the perfect supercell for the step to the valence-band top (48 atoms, 1 k-point): 25 s on 16 vCPUs (Intel Xeon).", "Our DFT code, HSE06 single point with band edges for the step to the valence-band top (6 atoms, 196 k-points): 19 s on 16 vCPUs (Intel Xeon).", "Its runs, timed or not, include those on the perfect crystal, and the semilocal search for the defect's structures."]}}